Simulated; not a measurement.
{"formula": "SrPd2PtAs", "space_group": "P4/nmm", "property": "plasma frequency and Fermi velocity", "method": {"name": "r²SCAN", "program": "The DFT code and BoltzTraP2 26.3.1", "known_error": "In our tests on 28 metals, its plasma frequencies missed the measured ones by 13% in the median and were mostly too high, most of all in the magnets Fe and FeSn, at 1.7 and 2.6 times the measured."}, "notes": ["BoltzTraP2 interpolated the bands from 270 irreducible k-points. The sums over the Fermi surface are at 300 K, without spin–orbit coupling. The plasma frequency is Drude's, unscreened. All electrons are taken to have one mean free path λ, which isn't calculated. Correlations that make electrons heavier are left out."], "structure": {"origin_choice": 2, "cell": {"a": 5.952, "c": 5.526}, "sites": [["Sr", "2a", 0.75, 0.25, 0], ["Pd", "4e", 0, 0, 0.5], ["Pt", "2c", 0.25, 0.25, 0.165], ["As", "2c", 0.25, 0.25, 0.7363]], "relaxed_in": "r²SCAN", "starting_structure": "a calculated one, made by putting other elements into a structure from the Materials Project or the Crystallography Open Database and relaxing it with the learned potential PET-OMat"}, "values": {"plasma_frequency_eV": 3.53, "rms_fermi_velocity_1e5_m_per_s": 4.42, "resistivity_times_mean_free_path_1e-16_ohm_m2": 18.7, "lowest_plasma_frequency_eV": 3.13, "highest_plasma_frequency_eV": 4.23, "resistivity_times_mean_free_path_along_best_axis_1e-16_ohm_m2": 12.5, "resistivity_times_mean_free_path_along_worst_axis_1e-16_ohm_m2": 24.8}, "ground_state": {"method": "r²SCAN", "program": "dft", "energy_above_hull_meV_per_atom": 0, "magnetic_order": "none"}, "notes_on_the_results": {"notes": ["The plasma frequency is 3.13 eV in the ab plane and 4.23 along c, with a root mean square of 3.53. On their own k-mesh, these sums have 0.48 states per eV and atom at the Fermi level.", "The resistivity times λ is 24.8 × 10⁻¹⁶ Ω m² in the ab plane and 12.5 along c, with a harmonic mean of 18.7."]}, "run_times": {"this_property": ["r²SCAN single point with band energies (10 atoms, 250 k-points, bands at 48 k-points): 21 s on 4 vCPUs (AMD EPYC).", "r²SCAN single point with band energies, 4 runs (10 atoms, 250 k-points): from 12 s (bands at 115 k-points) to 24 s (bands at 320 k-points) on 16 vCPUs, summing to 74 s.", "BoltzTraP2, band interpolation and Boltzmann transport, 3 runs (10 atoms, 6 bands): from 4 s (48 irreducible k-points) to 4 s (270 irreducible k-points) on 4 vCPUs (AMD EPYC), summing to 12 s.", "Together these used 22 vCPU-minutes."]}}